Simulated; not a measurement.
{"formula": "Pd2HfAl", "space_group": "Fm-3m", "property": "relaxed structure and ground state", "method": {"name": "LDA", "program": "dft", "in_general": "The crystal is relaxed with density functional theory in a plane-wave PAW code, using LDA, the local density approximation, with spin. DFT starts from a learned potential's guess (PET-MAD or PET-OMat) where that lies near the starting structure, and from the starting structure too where the guess goes far. A few collinear magnetic orders are tried wherever a moment survives, and the relaxation keeps the starting symmetry unless such an order lowers it. All this is at 0 K, for perfectly ordered crystals, without zero-point energy, spin–orbit coupling, a Hubbard U or long-range dispersion forces.", "caveats": ["Its PAW files were made for PBE, and in tests two programs' LDA formation energies typically differed by 0.01 eV per atom, and by 0.02 in oxides."]}, "values": {"volume_Å3_per_atom": 15.63, "density_g_per_cm3": 11.11, "formation_energy_eV_per_atom": -0.843, "band_gap_eV": 0.0, "magnetic_order": "none"}, "structure": {"cell": {"a": 6.3}, "sites": [["Pd", "8c", 0.25, 0.25, 0.25], ["Hf", "4a", 0, 0, 0], ["Al", "4b", 0.5, 0.5, 0.5]], "relaxed_in": "LDA", "starting_structure": "a calculated one from the Materials Project", "before_relaxation": {"space_group": "Fm-3m", "cell": {"a": 6.379}, "sites": [["Pd", "8c", 0.25, 0.25, 0.25], ["Hf", "4a", 0, 0, 0], ["Al", "4b", 0.5, 0.5, 0.5]]}}, "notes_on_the_results": {"notes": ["Relaxed Pd₂HfAl: space group Fm-3m, 4 atoms in the primitive cell, 15.63 Å³ per atom, 11.11 g/cm³", "Neighbours: Pd has 4 Hf at 2.73 Å, 4 Al at 2.73 Å and 6 Pd at 3.15 Å. Hf has 8 Pd at 2.73 Å and 6 Al at 3.15 Å. Al has 8 Pd at 2.73 Å and 6 Hf at 3.15 Å.", "Formation energy: −0.843 eV per atom, from fcc Pd (space group Fm-3m), hcp Hf (space group P6_3/mmc) and fcc Al (space group Fm-3m).", "Magnetism: no moments. No lower state came from starting with parallel or opposed spins.", "Band gap (LDA): none, so it is a metal. The density of states at the Fermi level, averaged over about 0.1 eV, is 0.58 per eV per atom."]}, "run_times": {"this_calculation": ["LDA single point, 9 runs: from 4 s (4 atoms, 5×5×5 k-mesh, spin-polarised) to 9 s (8 atoms, 256 k-points, spin-polarised, light settings) on 4 vCPUs (Intel Xeon), summing to 54 s.", "LDA relaxation, 2 runs (4 atoms): 6 s (9×9×9 k-mesh, 5 steps) and 10 s (15×15×15 k-mesh, 4 steps) on 4 vCPUs (Intel Xeon).", "LDA single point with band energies (4 atoms, 9×9×9 k-mesh, bands at 132 k-points): 6 s on 4 vCPUs (Intel Xeon).", "Together these used 5.1 vCPU-minutes."]}}